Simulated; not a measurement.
{"formula": "C13H17NOS", "space_group": "P-1", "property": "Bader charges", "method": {"name": "r²SCAN+rVV10, with Bader's analysis of the density", "program": "our DFT code", "known_error": "In our tests on over 100 crystals, our DFT code's and VASP's mean charges of an element differed by 0.01 e in the median, and by about 0.3 e at most, in perchlorates, where our DFT code's match a calculation with all the electrons."}, "notes": ["Sites are numbered by element in the order of the structure's list, and are given only where an element's atoms differ by 0.05 e or more.", "A Bader charge is not an oxidation state: in a salt it's usually smaller, and in an alloy it also counts how the atoms share the space.", "Our own script averages the atoms' charges, and gives any maximum of the density on a bond between two like atoms of a non-metal or metalloid to those atoms.", "The remaining notes are on the crystal's structure and ground state.", "In a crystal of molecules, the gap in r²SCAN+rVV10 was typically 35 to 45% narrower than by G₀W₀ in our tests."], "structure": {"cell": {"a": 6.035, "b": 7.478, "c": 13.488, "alpha": 98.7, "beta": 91.42, "gamma": 102.16}, "sites": [["C", "2i", 0.0278, 0.3437, 0.1221], ["C", "2i", 0.0326, 0.7663, 0.9714], ["C", "2i", 0.0606, 0.429, 0.7315], ["C", "2i", 0.0994, 0.5124, 0.3384], ["C", "2i", 0.1215, 0.5567, 0.8309], ["C", "2i", 0.1547, 0.2875, 0.4473], ["C", "2i", 0.1638, 0.0942, 0.3961], ["C", "2i", 0.1974, 0.9441, 0.6831], ["C", "2i", 0.2137, 0.7488, 0.6362], ["C", "2i", 0.2436, 0.7815, 0.0202], ["C", "2i", 0.31, 0.8997, 0.121], ["C", "2i", 0.3326, 0.5708, 0.8796], ["C", "2i", 0.3925, 0.6815, 0.9725], ["H", "2i", 0.0197, 0.7096, 0.2558], ["H", "2i", 0.0733, 0.2769, 0.5183], ["H", "2i", 0.0862, 0.1574, 0.9929], ["H", "2i", 0.1294, 0.9405, 0.7579], ["H", "2i", 0.1776, 0.9729, 0.1458], ["H", "2i", 0.1931, 0.3519, 0.1583], ["H", "2i", 0.2167, 0.4154, 0.6942], ["H", "2i", 0.2466, 0.1014, 0.3245], ["H", "2i", 0.2582, 0.028, 0.4442], ["H", "2i", 0.2912, 0.7517, 0.5636], ["H", "2i", 0.3166, 0.6918, 0.6851], ["H", "2i", 0.3232, 0.3771, 0.4612], ["H", "2i", 0.3394, 0.8157, 0.1779], ["H", "2i", 0.3651, 0.0365, 0.6906], ["H", "2i", 0.4428, 0.3107, 0.9911], ["H", "2i", 0.45, 0.4929, 0.8438], ["H", "2i", 0.4667, 0.0034, 0.1186], ["O", "2i", 0.0584, 0.0195, 0.6217], ["N", "2i", 0.0161, 0.3671, 0.383], ["S", "2i", 0.3708, 0.6314, 0.3565]], "relaxed_in": "r²SCAN+rVV10", "starting_structure": "a measured one from the Crystallography Open Database"}, "values": {"mean_charges_e": {"C": 0.13, "H": 0.05, "O": -1.11, "N": -1.27, "S": -0.07}, "charges_of_unlike_sites_e": {"C1": -0.05, "C2": -0.05, "C3": 0.01, "C4": 0.26, "C5": -0.03, "C6": 0.31, "C7": 0.51, "C8": 0.5, "C9": 0.32, "C10": -0.01, "C11": -0.03, "C12": -0.06, "C13": -0.05, "H1": 0.07, "H2": 0.06, "H3": 0.03, "H4": 0.02, "H5": 0.0, "H6": 0.04, "H7": 0.06, "H8": 0.01, "H9": 0.06, "H10": 0.06, "H11": 0.07, "H12": 0.09, "H13": 0.04, "H14": 0.06, "H15": 0.04, "H16": 0.05, "H17": 0.03}, "mean_basin_volumes_Å3": {"C": 9.5, "H": 6.5, "O": 13.3, "N": 10.6, "S": 31.5}}, "ground_state": {"method": "r²SCAN+rVV10", "program": "our DFT code", "energy_above_hull_meV_per_atom": 155, "magnetic_order": "none"}, "notes_on_the_results": {"notes": ["The remaining notes are on the crystal's structure and ground state.", "Its volume ends 8% smaller than in the measured structure from which it began. The calculation leaves out thermal and zero-point expansion.", "The crystal's relaxation began in space group P1 with 66 atoms in the primitive cell, and ended within 0.03 Å of the higher symmetry of space group P-1."]}, "run_times": {"this_property": ["Our DFT code, r²SCAN+rVV10 single point with Bader charges (66 atoms, 72 k-points): 62 s on 16 vCPUs (AMD EPYC)."]}}